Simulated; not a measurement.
{"formula": "KCN", "space_group": "Pmmn", "property": "relaxed structure and ground state", "method": {"name": "r²SCAN-L", "program": "VASP 6.6.1", "in_general": "The crystal is relaxed with density functional theory in VASP, a plane-wave PAW code, using r²SCAN-L, a meta-GGA functional that takes the density's Laplacian in place of the orbitals' kinetic energy, with spin. DFT starts from a learned potential's guess (PET-MAD or PET-OMat) where that lies near the starting structure, and from the starting structure too where the guess goes far. A few collinear magnetic orders are tried wherever a moment survives, and the relaxation keeps the starting symmetry unless such an order lowers it. All this is at 0 K, for perfectly ordered crystals, without zero-point energy, spin–orbit coupling, a Hubbard U or long-range dispersion forces. VASP gives the energies, forces and stresses, and our own optimiser moves the atoms and the cell, with the stress corrected for the finite cutoff. With moments it converges badly in VASP at these settings. In our tests on 16 small magnets a tenth of its runs failed, and only four crystals had a result after four or more hours on 16 CPUs. Four elements that it doesn't take here converged in it to energies that seem too low by over 0.1 eV per atom, and a compound could do the same.", "caveats": ["In our tests this functional took one or more elements, which it isn't run on, to energies that seem too low by over 0.1 eV per atom. A compound could do the same.", "At room temperature it is cubic, with its CN ions oriented at random. This is the ordered orthorhombic form that it takes when cold."]}, "structure": {"origin_choice": 2, "cell": {"a": 4.162, "b": 6.01, "c": 5.257}, "sites": [["K", "2a", 0.25, 0.25, 0.2249], ["C", "2b", 0.25, 0.75, 0.3621], ["N", "2b", 0.25, 0.75, 0.139]], "relaxed_in": "r²SCAN-L", "starting_structure": "a calculated one from the Materials Cloud three-dimensional crystals database, as copied in the data set Massive Atomic Diversity", "before_relaxation": {"space_group": "Pmmn", "origin_choice": 2, "cell": {"a": 4.145, "b": 6.061, "c": 5.267}, "sites": [["K", "2a", 0.25, 0.25, 0.2275], ["C", "2b", 0.25, 0.75, 0.3602], ["N", "2b", 0.25, 0.75, 0.1366]]}}, "values": {"volume_Å3_per_atom": 21.92, "density_g_per_cm3": 1.64, "formation_energy_eV_per_atom": -0.385, "band_gap_eV": 5.3, "least_direct_gap_eV": 5.54, "magnetic_order": "none"}, "notes_on_the_results": {"notes": ["Relaxed KCN: space group Pmmn, 6 atoms in the primitive cell, 21.92 Å³ per atom, 1.64 g/cm³", "Neighbours: K has 4 N (2 at 2.83 and 2 at 3.04 Å) and 4 C (2 at 3.01 and 2 at 3.09 Å). C has 1 N at 1.17 Å and 4 K (2 at 3.01 and 2 at 3.09 Å). N has 1 C at 1.17 Å and 4 K (2 at 2.83 and 2 at 3.04 Å).", "Formation energy: −0.385 eV per atom, from bcc K (space group Im-3m), graphite (space group P6_3/mmc) and N₂ molecules.", "Magnetism: no moments survive from a start with parallel spins.", "Band gap (r²SCAN-L): 5.30 eV, indirect, from the zone-boundary point k = (0, 0, 0.5) to Γ. The least direct gap is 5.54 eV, at a point near k = (0, 0, 0.27). Here k is in the reciprocal axes of the conventional cell."]}, "run_times": {"this_calculation": ["VASP, r²SCAN-L single point, 2 runs (6 atoms): 2.1 min (36 k-points, spin-polarised, light settings) and 8.3 min (160 k-points) on 4 vCPUs (AMD EPYC).", "The learned potential PET-OMat, finite-difference Hessian to precondition DFT's relaxation (6 atoms): 10 s on 4 vCPUs (AMD EPYC).", "VASP, r²SCAN-L relaxation (6 atoms, 36 k-points, 4 steps): 10 min on 4 vCPUs (AMD EPYC).", "VASP, r²SCAN-L single point with band energies (6 atoms, 72 k-points, bands at 136 k-points): 6.5 min on 4 vCPUs (AMD EPYC).", "Together these used 1.8 vCPU-hours."]}}